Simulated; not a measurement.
{"material": "Ga on GaAs(110)", "family": "semiconductors under one contact", "design": {"semiconductor": "GaAs", "face": "(110)", "contact": "Ga"}, "name": "Ga on GaAs(110)", "semiconductor": "GaAs", "semiconductor_face": "(110)", "contact": "Ga", "contact_structure": "α-gallium", "contact_space_group": "Cmce", "spin": "none, so any magnetic order is left out", "terminating_element": null, "segregated_element": null, "method": "Periodic cells of alternating semiconductor and contact, each with two interfaces and its own orientation of the contact, which takes the strain. The learned potential PET-MAD chose each cell's endings and arrangement. Our DFT code then relaxed all but the semiconductor's middle in r²SCAN (PAW, 480 eV). A barrier joins r²SCAN's Fermi level to the bulk's HSE06 band edges through the electrostatic potential in that middle, with spin–orbit coupling in the valence edge. It and the interface energy are means of the cell's two interfaces. The interface energy is against the bulk semiconductor and the strained contact, whose strain energy is the learned potential's, at the chemical potentials given, and against the pure element for any added atoms. A relaxation has settled once its forces are under 0.12 eV/Å and the next step promises under 0.03 eV, or once they are under 0.35 eV/Å and two steps have gained under 0.03 eV.", "check_against_measurements": {"summary": "The calculated electron barriers were compared with 84 published values, for cleanly laid metals and a few silicides on 16 semiconductors, and their difference between two semiconductors under one contact was 0.42 eV off (root mean square), or 0.38 eV without two partly finished cases. Diamond, SiC, GaN and ZnO were then set aside, as their barriers had been 0.6 to 1.2 eV off in separate checks of changing the contact, and on the other eleven it was 0.30 eV off, against 0.58 eV for predicting none, with barriers that were 0.16 eV too low on average, and nearly 0.4 eV on ZnS, ZnTe and CdTe. The difference between two contacts on one III–V crystal was worse than predicting none, and so was that between two nitrides or other such compounds on Si or Ge. On Ge, counting a later comparison, six of the seven contacts that were calculated under 0.35 eV measure 0.49 to 0.60. The ordered alloys, InAs, GaSb, AlSb, AlP, BP, BAs, BeTe, CdSe, the polar faces of CdS, compound contacts on any of these but Si and Ge, hole barriers, interface energies and the effect of changing the face are unchecked.", "properties": {"electron barrier": {"bar": "missed, with an error in a change of 0.42 eV, against a bar of 0.40 and 1.50 for predicting no change, once two partly finished cases are counted", "least_change_taken_as_resolved": "0.45 eV"}}, "failed": {"a barrier's change between two contacts on one III–V crystal": "an error in a change of 0.22 eV, against a bar of 0.40 and 0.17 for predicting no change", "a barrier's change between two nitrides or other such compounds on Si or Ge": "an error in a change of 0.36 eV, against a bar of 0.40 and 0.26 for predicting no change"}}, "notes": ["arsenic's chemical potential is against its layers as r²SCAN relaxed them, which lie much further apart than in grey arsenic", "every interface is clean and at 0 K; the search lets the outer 3 to 4 Å of each crystal mix, which for a reactive metal can take up most or all of the contact, as that may be only 11 Å thick", "the search is short and can miss the lowest arrangement, and the barriers have no image lowering or band bending", "the k-mesh is shifted to leave out the zone's centre, so states at a band's very edge aren't sampled; a negative barrier means that the Fermi level lies in the band, and its size is rough", "VASP supplied the band edges' small steps from the k-mesh to the true extrema, and the spin–orbit shift"], "caution": "Some of these results are doubtful; see the notes after them.", "electron_barrier_eV": 0.86, "hole_barrier_eV": 0.37, "hse06_band_gap_eV": 1.23, "interface_energy_J_per_m2": 0.67, "values_are": "means over the cells", "cells_without_a_result": 0, "barrier_standard_error_eV": 0.07, "barrier_standard_error_is": "from the 0.14 eV by which such a contact's cells usually scatter", "chemical_potentials_against_the_elements_eV": {"Ga": 0.0, "As": -0.9}, "cells": [{"contact_face": "(001)", "contact_strains_percent": [4.5, 2.5], "area_angstrom2": 90.9, "formula": "As57Ga122", "electron_barrier_eV": 0.78, "hole_barrier_eV": 0.44, "interface_energy_J_per_m2": 0.65, "k_mesh": [4, 2, 1], "largest_force_eV_per_angstrom": 0.072, "relaxation_settled": true, "thickest_mixed_layer_angstrom": 0.0, "contact_atoms": 66, "contact_atoms_over_3.6_angstrom_from_the_semiconductors": 50, "structure_from_the_learned_potential": {"lattice_angstrom": [[-8.019, 0.0, 0.0], [-4.01, -11.341, 0.0], [-1.71, 4.496, 42.857]], "species": ["Ga", "Ga", "Ga", "Ga", "Ga", "Ga", "Ga", "Ga", "Ga", "Ga", "Ga", "Ga", "Ga", "Ga", "Ga", "Ga", "Ga", "Ga", "Ga", "As", "Ga", "Ga", "As", "As", "As", "Ga", "Ga", "Ga", "Ga", "Ga", "As", "As", "Ga", "As", "As", "As", "As", "As", "As", "Ga", "Ga", "Ga", "Ga", "Ga", "Ga", "Ga", "Ga", "As", "As", "As", "As", "Ga", "As", "Ga", "As", "Ga", "As", "Ga", "As", "Ga", "As", "Ga", "As", "Ga", "As", "Ga", "As", "Ga", "As", "Ga", "As", "Ga", "As", "Ga", "As", "Ga", "As", "Ga", "As", "Ga", "As", "Ga", "As", "Ga", "As", "Ga", "As", "Ga", "As", "Ga", "As", "Ga", "As", "Ga", "As", "Ga", "As", "Ga", "As", "Ga", "As", "Ga", "As", "Ga", "As", "Ga", "As", "As", "As", "As", "As", "Ga", "Ga", "Ga", "Ga", "Ga", "Ga", "Ga", "Ga", "As", "As", "As", "As", "As", "Ga", "As", "As", "As", "Ga", "Ga", "Ga", "Ga", "As", "Ga", "Ga", "Ga", "Ga", "Ga", "Ga", "Ga", "Ga", "Ga", "Ga", "Ga", "Ga", "Ga", "Ga", "Ga", "Ga", "Ga", "Ga", "Ga", "Ga", "Ga", "Ga", "Ga", "Ga", "Ga", "Ga", "Ga", "Ga", "Ga", "Ga", "Ga", "Ga", "Ga", "Ga", "Ga", "Ga", "Ga", "Ga", "Ga", "Ga", "Ga", "Ga", "Ga", "Ga", "Ga", "Ga"], "cartesian_positions_angstrom": [[-8.433, -1.031, -18.989], [-3.934, -7.804, -18.792], [-4.449, -0.06, -18.295], [-8.393, -8.699, -17.959], [-6.08, -10.012, -18.36], [-3.798, -3.123, -17.948], [-5.794, -4.668, -18.074], [-2.097, -5.099, -17.799], [-8.075, -3.431, -17.739], [-6.388, -7.005, -17.382], [-11.666, -10.462, -17.397], [-3.737, -6.638, -16.338], [-8.742, -6.674, -16.292], [-5.266, -8.846, -16.074], [-7.979, -1.313, -16.154], [-10.308, -8.773, -16.068], [-4.148, -1.256, -16.177], [-6.003, -2.919, -16.085], [-2.041, -2.744, -16.006], [-5.944, -9.956, -14.001], [-3.958, -0.033, -14.088], [-8.102, -5.691, -14.088], [-9.986, -9.98, -13.972], [-6.078, -4.296, -14.063], [-2.031, -4.175, -14.005], [-4.023, -5.607, -14.092], [-7.976, -0.071, -13.951], [-5.99, -8.477, -12.039], [-6.004, -2.862, -12.042], [-10.02, -8.498, -12.022], [-8.019, -7.086, -12.067], [-4.011, -1.406, -12.042], [-2.019, -2.815, -11.976], [-3.991, -7.063, -12.09], [-8.008, -1.461, -11.97], [-6.013, -9.914, -10.039], [-2.003, -4.265, -10.012], [-5.998, -4.265, -10.032], [-10.026, -9.909, -10.015], [-8.01, -5.67, -10.042], [-4.016, 0.01, -10.032], [-4.001, -5.685, -10.039], [-8.014, 0.01, -10.004], [-6.015, -8.508, -8.021], [-2.004, -2.836, -8.015], [-6.009, -2.839, -8.024], [-10.021, -8.498, -8.01], [-8.014, -7.084, -8.028], [-4.007, -1.414, -8.027], [-4.011, -7.091, -8.024], [-8.016, -1.421, -8.013], [-8.019, -5.671, -6.015], [-10.024, -9.924, -6.015], [-4.01, -5.671, -6.015], [-6.015, -9.924, -6.015], [-4.01, 0.0, -6.015], [-6.015, -4.253, -6.015], [0.0, 0.0, -6.015], [-2.005, -4.253, -6.015], [-6.015, -2.835, -4.01], [-8.019, -7.088, -4.01], [-2.005, -2.835, -4.01], [-4.01, -7.088, -4.01], [-6.015, -8.506, -4.01], [-4.01, -1.418, -4.01], [-10.024, -8.506, -4.01], [-8.019, -1.418, -4.01], [-4.01, 0.0, -2.005], [-6.015, -4.253, -2.005], [0.0, 0.0, -2.005], [-2.005, -4.253, -2.005], [-4.01, -5.671, -2.005], [-6.015, -9.924, -2.005], [-8.019, -5.671, -2.005], [-10.024, -9.924, -2.005], [-6.015, -8.506, 0.0], [-4.01, -1.418, 0.0], [-10.024, -8.506, 0.0], [-8.019, -1.418, 0.0], [-2.005, -2.835, 0.0], [-4.01, -7.088, 0.0], [-6.015, -2.835, 0.0], [-8.019, -7.088, 0.0], [-4.01, -5.671, 2.005], [-6.015, -9.924, 2.005], [-8.019, -5.671, 2.005], [-10.024, -9.924, 2.005], [0.0, 0.0, 2.005], [-2.005, -4.253, 2.005], [-4.01, 0.0, 2.005], [-6.015, -4.253, 2.005], [-2.005, -2.835, 4.01], [-4.01, -7.088, 4.01], [-6.015, -2.835, 4.01], [-8.019, -7.088, 4.01], [-10.024, -8.506, 4.01], [-8.019, -1.418, 4.01], [-6.015, -8.506, 4.01], [-4.01, -1.418, 4.01], [0.0, 0.0, 6.015], [-2.005, -4.253, 6.015], [-4.01, 0.0, 6.015], [-6.015, -4.253, 6.015], [-8.019, -5.671, 6.015], [-10.024, -9.924, 6.015], [-4.01, -5.671, 6.015], [-6.015, -9.924, 6.015], [-8.024, -1.431, 8.013], [-4.006, -1.445, 7.998], [-4.014, -7.071, 8.033], [-8.024, -7.068, 8.046], [-10.028, -8.49, 8.003], [-6.022, -8.489, 8.017], [-2.0, -2.848, 8.02], [-6.02, -2.851, 8.039], [-8.055, 0.007, 9.992], [-3.991, -0.013, 9.969], [-3.996, -5.636, 10.04], [-8.03, -5.66, 10.081], [-10.026, -9.982, 9.941], [-6.026, -9.906, 10.02], [-2.0, -4.228, 10.062], [-6.022, -4.243, 10.087], [-8.078, -1.388, 12.015], [-10.005, -8.589, 11.91], [-3.976, -7.143, 11.982], [-4.019, -1.385, 11.987], [-8.02, -7.15, 12.068], [-6.051, -2.78, 12.061], [-5.992, -8.562, 12.081], [-2.046, -2.831, 12.082], [-7.951, -0.049, 14.053], [-10.021, -9.955, 13.973], [-3.978, 0.001, 14.029], [-2.024, -4.176, 14.147], [-6.011, -9.832, 14.21], [-8.608, -6.385, 14.354], [-3.376, -6.358, 14.214], [-6.138, -3.602, 14.379], [-7.151, -1.66, 15.885], [-10.099, -8.18, 15.659], [-6.285, -5.941, 15.578], [-4.124, -4.408, 15.729], [-4.786, -8.025, 15.638], [-4.549, -1.818, 15.621], [-7.406, -8.437, 15.991], [-8.144, -4.18, 15.926], [-5.553, -11.54, 16.134], [-2.108, -2.602, 16.286], [-7.641, -5.759, 17.951], [-3.645, -3.39, 18.184], [-7.692, -1.252, 18.367], [-7.679, -10.165, 18.13], [-3.609, -8.254, 17.904], [-5.073, -0.963, 17.956], [-5.001, -10.276, 18.312], [-9.027, -7.851, 18.16], [-4.827, -5.838, 17.92], [-8.883, -3.456, 18.552], [-6.286, -5.005, 20.023], [-2.758, -2.333, 20.58], [-10.251, -11.526, 20.344], [-6.426, -9.462, 20.442], [-11.277, -6.769, 19.991], [-5.358, -2.69, 20.012], [-1.064, -0.478, 20.531], [-9.145, -9.257, 20.408], [-5.58, -7.232, 21.269], [-9.796, -4.822, 20.549], [-7.92, -5.985, 21.841], [-3.254, -3.772, 22.66], [-7.356, -1.334, 22.477], [-7.378, -10.659, 22.679], [-3.04, -8.328, 22.154], [-4.678, -1.495, 22.382], [-4.648, -10.219, 22.672], [-8.541, -8.309, 22.902], [-4.181, -6.047, 23.152], [-8.447, -3.571, 22.76]]}, "structure_relaxed_in_r2scan": {"lattice_angstrom": [[-8.019, 0.0, 0.0], [-4.01, -11.341, 0.0], [-1.714, 4.412, 42.876]], "species": ["Ga", "Ga", "Ga", "Ga", "Ga", "Ga", "Ga", "Ga", "Ga", "Ga", "Ga", "Ga", "Ga", "Ga", "Ga", "Ga", "Ga", "Ga", "Ga", "As", "Ga", "Ga", "As", "As", "As", "Ga", "Ga", "Ga", "Ga", "Ga", "As", "As", "Ga", "As", "As", "As", "As", "As", "As", "Ga", "Ga", "Ga", "Ga", "Ga", "Ga", "Ga", "Ga", "As", "As", "As", "As", "Ga", "As", "Ga", "As", "Ga", "As", "Ga", "As", "Ga", "As", "Ga", "As", "Ga", "As", "Ga", "As", "Ga", "As", "Ga", "As", "Ga", "As", "Ga", "As", "Ga", "As", "Ga", "As", "Ga", "As", "Ga", "As", "Ga", "As", "Ga", "As", "Ga", "As", "Ga", "As", "Ga", "As", "Ga", "As", "Ga", "As", "Ga", "As", "Ga", "As", "Ga", "As", "Ga", "As", "Ga", "As", "As", "As", "As", "As", "Ga", "Ga", "Ga", "Ga", "Ga", "Ga", "Ga", "Ga", "As", "As", "As", "As", "As", "Ga", "As", "As", "As", "Ga", "Ga", "Ga", "Ga", "As", "Ga", "Ga", "Ga", "Ga", "Ga", "Ga", "Ga", "Ga", "Ga", "Ga", "Ga", "Ga", "Ga", "Ga", "Ga", "Ga", "Ga", "Ga", "Ga", "Ga", "Ga", "Ga", "Ga", "Ga", "Ga", "Ga", "Ga", "Ga", "Ga", "Ga", "Ga", "Ga", "Ga", "Ga", "Ga", "Ga", "Ga", "Ga", "Ga", "Ga", "Ga", "Ga", "Ga", "Ga", "Ga", "Ga"], "cartesian_positions_angstrom": [[-8.451, -1.029, -19.031], [-3.821, -7.862, -18.764], [-4.462, 0.036, -18.301], [-8.41, -8.634, -17.988], [-6.098, -9.993, -18.421], [-3.825, -3.111, -17.939], [-5.836, -4.671, -18.088], [-2.117, -5.07, -17.746], [-8.096, -3.433, -17.717], [-6.362, -6.987, -17.31], [-11.74, -10.459, -17.416], [-3.701, -6.678, -16.368], [-8.753, -6.688, -16.29], [-5.291, -8.865, -16.045], [-7.972, -1.288, -16.167], [-10.322, -8.806, -16.079], [-4.175, -1.229, -16.208], [-6.003, -2.942, -16.085], [-2.054, -2.755, -15.997], [-5.951, -9.978, -13.983], [-3.965, -0.046, -14.076], [-8.095, -5.704, -14.106], [-9.998, -9.994, -13.968], [-6.068, -4.296, -14.053], [-2.021, -4.161, -13.982], [-3.998, -5.606, -14.135], [-7.985, -0.096, -13.93], [-5.988, -8.472, -12.034], [-5.996, -2.87, -12.038], [-10.028, -8.496, -12.024], [-8.023, -7.088, -12.066], [-4.013, -1.408, -12.026], [-2.014, -2.808, -11.967], [-3.99, -7.057, -12.106], [-7.997, -1.467, -11.941], [-6.013, -9.912, -10.035], [-2.005, -4.27, -10.009], [-5.998, -4.271, -10.028], [-10.026, -9.904, -10.013], [-8.011, -5.676, -10.045], [-4.017, 0.016, -10.029], [-4.001, -5.691, -10.049], [-8.011, 0.019, -9.995], [-6.014, -8.506, -8.02], [-2.006, -2.838, -8.017], [-6.007, -2.839, -8.026], [-10.021, -8.496, -8.009], [-8.015, -7.084, -8.026], [-4.008, -1.412, -8.026], [-4.009, -7.09, -8.026], [-8.017, -1.423, -8.011], [-8.019, -5.671, -6.015], [-10.024, -9.924, -6.015], [-4.01, -5.671, -6.015], [-6.015, -9.924, -6.015], [-4.01, 0.0, -6.015], [-6.015, -4.253, -6.015], [0.0, 0.0, -6.015], [-2.005, -4.253, -6.015], [-6.015, -2.835, -4.01], [-8.019, -7.088, -4.01], [-2.005, -2.835, -4.01], [-4.01, -7.088, -4.01], [-6.015, -8.506, -4.01], [-4.01, -1.418, -4.01], [-10.024, -8.506, -4.01], [-8.019, -1.418, -4.01], [-4.01, 0.0, -2.005], [-6.015, -4.253, -2.005], [0.0, 0.0, -2.005], [-2.005, -4.253, -2.005], [-4.01, -5.671, -2.005], [-6.015, -9.924, -2.005], [-8.019, -5.671, -2.005], [-10.024, -9.924, -2.005], [-6.015, -8.506, 0.0], [-4.01, -1.418, 0.0], [-10.024, -8.506, 0.0], [-8.019, -1.418, 0.0], [-2.005, -2.835, 0.0], [-4.01, -7.088, 0.0], [-6.015, -2.835, 0.0], [-8.019, -7.088, 0.0], [-4.01, -5.671, 2.005], [-6.015, -9.924, 2.005], [-8.019, -5.671, 2.005], [-10.024, -9.924, 2.005], [0.0, 0.0, 2.005], [-2.005, -4.253, 2.005], [-4.01, 0.0, 2.005], [-6.015, -4.253, 2.005], [-2.005, -2.835, 4.01], [-4.01, -7.088, 4.01], [-6.015, -2.835, 4.01], [-8.019, -7.088, 4.01], [-10.024, -8.506, 4.01], [-8.019, -1.418, 4.01], [-6.015, -8.506, 4.01], [-4.01, -1.418, 4.01], [0.0, 0.0, 6.015], [-2.005, -4.253, 6.015], [-4.01, 0.0, 6.015], [-6.015, -4.253, 6.015], [-8.019, -5.671, 6.015], [-10.024, -9.924, 6.015], [-4.01, -5.671, 6.015], [-6.015, -9.924, 6.015], [-8.027, -1.432, 8.007], [-4.005, -1.446, 7.993], [-4.016, -7.073, 8.024], [-8.026, -7.071, 8.038], [-10.029, -8.49, 8.001], [-6.023, -8.486, 8.017], [-2.0, -2.851, 8.021], [-6.022, -2.851, 8.037], [-8.061, 0.008, 9.985], [-3.989, -0.013, 9.965], [-4.004, -5.636, 10.022], [-8.033, -5.666, 10.07], [-10.026, -9.987, 9.932], [-6.028, -9.901, 10.02], [-2.003, -4.234, 10.057], [-6.028, -4.249, 10.072], [-8.081, -1.392, 11.985], [-10.007, -8.584, 11.894], [-3.98, -7.14, 11.957], [-4.029, -1.388, 11.975], [-8.015, -7.152, 12.051], [-6.059, -2.801, 12.063], [-5.986, -8.584, 12.108], [-2.05, -2.832, 12.086], [-7.926, -0.066, 14.029], [-10.031, -9.94, 13.955], [-4.004, -0.002, 14.011], [-1.993, -4.189, 14.154], [-6.017, -9.851, 14.267], [-8.594, -6.395, 14.346], [-3.428, -6.378, 14.205], [-6.146, -3.603, 14.381], [-7.118, -1.643, 15.894], [-10.112, -8.155, 15.645], [-6.307, -5.968, 15.615], [-4.112, -4.408, 15.717], [-4.796, -8.038, 15.663], [-4.531, -1.81, 15.607], [-7.438, -8.413, 15.981], [-8.127, -4.173, 15.97], [-5.462, -11.563, 16.158], [-2.104, -2.58, 16.279], [-7.649, -5.722, 18.039], [-3.651, -3.321, 18.195], [-7.676, -1.293, 18.37], [-7.69, -10.136, 18.147], [-3.597, -8.242, 17.899], [-5.076, -0.942, 17.928], [-5.0, -10.258, 18.324], [-9.033, -7.831, 18.18], [-4.802, -5.804, 17.89], [-8.921, -3.453, 18.614], [-6.155, -5.069, 20.034], [-2.728, -2.278, 20.586], [-10.191, -11.518, 20.327], [-6.356, -9.505, 20.494], [-11.388, -6.707, 19.967], [-5.342, -2.711, 20.028], [-0.983, -0.488, 20.534], [-9.083, -9.258, 20.434], [-5.579, -7.272, 21.332], [-9.842, -4.842, 20.56], [-7.895, -5.99, 21.785], [-3.222, -3.763, 22.62], [-7.371, -1.359, 22.459], [-7.487, -10.592, 22.714], [-3.07, -8.336, 22.071], [-4.715, -1.491, 22.406], [-4.661, -10.201, 22.708], [-8.631, -8.221, 22.914], [-4.205, -5.985, 23.247], [-8.392, -3.613, 22.751]]}}, {"contact_face": "(010)", "contact_strains_percent": [-0.6, -5.7], "area_angstrom2": 113.7, "formula": "As70Ga160", "electron_barrier_eV": 0.93, "hole_barrier_eV": 0.29, "interface_energy_J_per_m2": 0.67, "k_mesh": [4, 2, 1], "largest_force_eV_per_angstrom": 0.074, "relaxation_settled": true, "thickest_mixed_layer_angstrom": 0.0, "contact_atoms": 89, "contact_atoms_over_3.6_angstrom_from_the_semiconductors": 66, "structure_from_the_learned_potential": {"lattice_angstrom": [[-8.019, 5.671, 0.0], [-4.01, -11.341, 0.0], [-0.645, -0.939, 43.705]], "species": ["Ga", "Ga", "Ga", "Ga", "Ga", "Ga", "Ga", "Ga", "Ga", "Ga", "Ga", "Ga", "Ga", "Ga", "Ga", "Ga", "Ga", "Ga", "Ga", "Ga", "Ga", "As", "As", "As", "As", "Ga", "Ga", "Ga", "Ga", "As", "Ga", "Ga", "Ga", "Ga", "Ga", "As", "Ga", "As", "As", "As", "As", "As", "As", "As", "As", "As", "Ga", "Ga", "Ga", "Ga", "Ga", "Ga", "Ga", "Ga", "Ga", "Ga", "As", "As", "As", "As", "As", "Ga", "As", "Ga", "As", "Ga", "As", "Ga", "As", "Ga", "As", "Ga", "As", "Ga", "As", "Ga", "As", "Ga", "As", "Ga", "As", "Ga", "As", "Ga", "As", "Ga", "As", "Ga", "As", "Ga", "As", "Ga", "As", "Ga", "As", "Ga", "As", "Ga", "As", "Ga", "As", "Ga", "As", "Ga", "As", "Ga", "As", "Ga", "As", "Ga", "As", "Ga", "As", "Ga", "As", "Ga", "As", "Ga", "As", "Ga", "As", "Ga", "As", "Ga", "As", "Ga", "As", "Ga", "As", "Ga", "As", "As", "As", "As", "As", "As", "Ga", "Ga", "Ga", "Ga", "Ga", "Ga", "Ga", "Ga", "As", "Ga", "Ga", "As", "As", "As", "As", "As", "As", "Ga", "As", "As", "Ga", "Ga", "As", "Ga", "Ga", "Ga", "Ga", "Ga", "Ga", "Ga", "Ga", "Ga", "Ga", "Ga", "Ga", "Ga", "Ga", "Ga", "Ga", "Ga", "Ga", "Ga", "Ga", "Ga", "Ga", "Ga", "Ga", "Ga", "Ga", "Ga", "Ga", "Ga", "Ga", "Ga", "Ga", "Ga", "Ga", "Ga", "Ga", "Ga", "Ga", "Ga", "Ga", "Ga", "Ga", "Ga", "Ga", "Ga", "Ga", "Ga", "Ga", "Ga", "Ga", "Ga", "Ga", "Ga", "Ga", "Ga", "Ga", "Ga", "Ga", "Ga", "Ga", "Ga", "Ga", "Ga", "Ga", "Ga", "Ga", "Ga", "Ga", "Ga", "Ga", "Ga"], "cartesian_positions_angstrom": [[-6.465, -1.331, -17.847], [-3.802, 2.692, -17.795], [-8.017, 1.032, -17.723], [-4.215, -3.335, -17.707], [-4.533, 0.289, -17.877], [-1.808, -0.099, -17.688], [-9.92, -6.848, -17.65], [-2.626, -5.54, -17.746], [-3.724, -9.703, -17.619], [-5.665, -5.555, -17.686], [-8.566, -4.638, -17.67], [-6.154, 2.181, -16.463], [-1.778, -3.153, -16.305], [-5.835, -8.884, -16.215], [-9.909, -3.071, -16.124], [-6.584, -3.396, -16.347], [-7.977, 4.457, -16.174], [-7.582, -6.685, -16.207], [-8.445, -1.069, -16.15], [-4.065, -7.037, -16.155], [-3.686, -1.365, -16.149], [-5.975, 1.383, -14.115], [-2.021, -4.22, -14.053], [-1.992, 1.359, -14.029], [-9.999, -4.289, -13.998], [-3.988, -0.096, -14.056], [-7.988, 5.62, -14.008], [-4.017, -5.679, -14.083], [-8.035, 0.032, -13.997], [-6.034, -4.198, -14.057], [-7.977, -5.7, -13.975], [-5.999, 2.822, -12.081], [-5.99, -8.516, -12.042], [-2.013, -2.824, -12.032], [-10.028, -2.822, -12.028], [-8.006, 4.229, -12.013], [-6.025, -2.791, -12.038], [-4.012, -7.066, -12.044], [-8.0, -7.116, -12.01], [-4.009, -1.407, -12.004], [-8.03, -1.396, -12.019], [-6.011, 1.418, -10.049], [-1.988, 1.41, -10.03], [-2.009, -4.252, -10.03], [-10.019, -4.25, -10.025], [-6.016, -4.249, -10.047], [-8.003, 5.66, -10.014], [-8.018, -5.671, -10.018], [-4.013, -5.671, -10.026], [-4.004, 0.011, -10.011], [-8.021, 0.008, -10.013], [-6.01, 2.832, -8.029], [-6.007, -8.51, -8.024], [-10.023, -2.834, -8.019], [-2.006, -2.837, -8.022], [-6.015, -2.84, -8.027], [-8.016, 4.246, -8.012], [-4.01, -1.418, -8.017], [-8.014, -7.092, -8.017], [-8.017, -1.418, -8.016], [-4.009, -7.086, -8.018], [-4.01, 0.0, -6.015], [-6.015, -4.253, -6.015], [-8.019, -5.671, -6.015], [-6.015, 1.418, -6.015], [-4.01, -11.341, -6.015], [-2.005, -4.253, -6.015], [-4.01, -5.671, -6.015], [-2.005, 1.418, -6.015], [-8.019, 0.0, -6.015], [-10.024, -4.253, -6.015], [-6.015, -8.506, -4.01], [-4.01, -1.418, -4.01], [-6.015, -2.835, -4.01], [-8.019, -7.088, -4.01], [-10.024, -2.835, -4.01], [-8.019, 4.253, -4.01], [-2.005, -2.835, -4.01], [-4.01, -7.088, -4.01], [-6.015, 2.835, -4.01], [-8.019, -1.418, -4.01], [-4.01, -5.671, -2.005], [-2.005, 1.418, -2.005], [-4.01, 0.0, -2.005], [-6.015, -4.253, -2.005], [-8.019, 0.0, -2.005], [-10.024, -4.253, -2.005], [0.0, 0.0, -2.005], [-2.005, -4.253, -2.005], [-8.019, -5.671, -2.005], [-6.015, 1.418, -2.005], [-2.005, -2.835, 0.0], [-4.01, -7.088, 0.0], [-6.015, -8.506, 0.0], [-4.01, -1.418, 0.0], [-6.015, 2.835, 0.0], [-8.019, -1.418, 0.0], [-10.024, -2.835, 0.0], [-8.019, 4.253, 0.0], [-6.015, -2.835, 0.0], [-8.019, -7.088, 0.0], [0.0, 0.0, 2.005], [-2.005, -4.253, 2.005], [-4.01, -5.671, 2.005], [-6.015, -9.924, 2.005], [-8.019, -5.671, 2.005], [-6.015, 1.418, 2.005], [-8.019, 0.0, 2.005], [-10.024, -4.253, 2.005], [-4.01, 0.0, 2.005], [-6.015, -4.253, 2.005], [-10.024, -2.835, 4.01], [-8.019, 4.253, 4.01], [-2.005, -2.835, 4.01], [-4.01, -7.088, 4.01], [-6.015, -2.835, 4.01], [-8.019, -7.088, 4.01], [-6.015, 2.835, 4.01], [-8.019, -1.418, 4.01], [-6.015, -8.506, 4.01], [-4.01, -1.418, 4.01], [-8.019, 0.0, 6.015], [-10.024, -4.253, 6.015], [0.0, 0.0, 6.015], [-2.005, -4.253, 6.015], [-4.01, 0.0, 6.015], [-6.015, -4.253, 6.015], [-8.019, -5.671, 6.015], [-6.015, 1.418, 6.015], [-4.01, -5.671, 6.015], [-2.005, 1.418, 6.015], [-8.024, -7.094, 8.016], [-8.021, 4.247, 8.034], [-4.025, -7.076, 8.024], [-4.0, -1.413, 8.036], [-8.016, -1.407, 8.031], [-10.03, -2.801, 7.989], [-6.01, -2.82, 8.014], [-6.021, -8.511, 8.021], [-2.003, -2.841, 8.028], [-6.019, 2.82, 8.029], [-8.023, -5.618, 9.974], [-8.015, 5.705, 10.022], [-4.024, -5.636, 10.016], [-10.038, -4.244, 9.956], [-4.007, -0.022, 10.076], [-8.031, -0.027, 10.077], [-6.024, -4.217, 10.028], [-2.014, 1.424, 10.042], [-1.996, -4.265, 10.038], [-6.015, 1.39, 10.034], [-8.05, -7.012, 11.97], [-7.96, 4.256, 12.017], [-10.061, -2.925, 11.979], [-4.017, -7.091, 11.996], [-3.984, -1.488, 12.078], [-6.072, -8.467, 12.01], [-1.934, -2.867, 12.036], [-8.082, -1.468, 12.091], [-5.974, 2.805, 12.02], [-6.016, -2.891, 12.1], [-9.92, -4.018, 14.203], [-2.498, 1.908, 14.224], [-7.899, -5.921, 14.177], [-3.706, -5.939, 14.147], [-1.265, -3.697, 14.285], [-8.128, 4.876, 14.389], [-5.995, -4.198, 14.217], [-5.481, 1.56, 14.078], [-8.961, -0.571, 14.262], [-3.984, -0.427, 14.31], [-2.218, -1.622, 15.683], [-7.034, 2.843, 15.716], [-8.035, -2.653, 15.64], [-6.868, -0.004, 15.647], [-5.803, -6.865, 15.574], [-4.42, -9.932, 15.616], [-10.978, -2.118, 15.714], [-5.375, -2.226, 15.851], [-9.897, -6.078, 15.805], [-3.463, -3.973, 15.73], [-8.229, -8.228, 15.778], [-2.866, -4.706, 18.073], [-0.869, 1.07, 18.05], [-8.769, -2.757, 18.055], [-4.928, -0.813, 18.04], [-6.982, 2.994, 18.204], [-6.763, -6.453, 17.933], [-3.235, -7.296, 18.13], [-1.453, -1.503, 18.072], [-9.311, -5.34, 18.108], [-5.267, -3.484, 18.112], [-7.341, 0.383, 18.104], [-3.398, 2.259, 18.036], [-9.291, -0.649, 19.619], [-7.397, 5.103, 19.668], [-7.278, -4.409, 19.594], [-3.389, -2.499, 19.642], [-5.38, 1.337, 19.645], [-5.374, -8.185, 19.576], [-8.979, 2.005, 19.613], [-10.824, -3.701, 19.665], [-6.836, -1.779, 19.649], [-2.92, 0.138, 19.606], [-4.821, 3.922, 19.627], [-4.82, -5.639, 19.637], [-9.917, -0.758, 22.025], [-7.915, 4.841, 22.118], [-7.743, -4.608, 22.04], [-3.841, -2.738, 22.051], [-5.93, 1.084, 22.069], [-5.802, -8.393, 22.043], [-10.293, -3.407, 22.107], [-8.472, 2.232, 22.057], [-8.386, -7.17, 22.059], [-4.303, -5.322, 22.044], [-6.366, -1.541, 22.053], [-2.302, 0.36, 22.058], [-8.3, -2.52, 23.616], [-6.403, 3.165, 23.595], [-6.29, -6.304, 23.542], [-2.492, -4.457, 23.986], [-4.329, -0.583, 23.482], [-4.292, -10.041, 23.654], [-7.996, 0.122, 23.526], [-9.8, -5.509, 23.606], [-5.774, -3.629, 23.667], [-1.933, -1.887, 23.672], [-3.867, 2.056, 23.51], [-3.773, -7.459, 23.669]]}, "structure_relaxed_in_r2scan": {"lattice_angstrom": [[-8.019, 5.671, 0.0], [-4.01, -11.341, 0.0], [-0.601, -0.944, 43.783]], "species": ["Ga", "Ga", "Ga", "Ga", "Ga", "Ga", "Ga", "Ga", "Ga", "Ga", "Ga", "Ga", "Ga", "Ga", "Ga", "Ga", "Ga", "Ga", "Ga", "Ga", "Ga", "As", "As", "As", "As", "Ga", "Ga", "Ga", "Ga", "As", "Ga", "Ga", "Ga", "Ga", "Ga", "As", "Ga", "As", "As", "As", "As", "As", "As", "As", "As", "As", "Ga", "Ga", "Ga", "Ga", "Ga", "Ga", "Ga", "Ga", "Ga", "Ga", "As", "As", "As", "As", "As", "Ga", "As", "Ga", "As", "Ga", "As", "Ga", "As", "Ga", "As", "Ga", "As", "Ga", "As", "Ga", "As", "Ga", "As", "Ga", "As", "Ga", "As", "Ga", "As", "Ga", "As", "Ga", "As", "Ga", "As", "Ga", "As", "Ga", "As", "Ga", "As", "Ga", "As", "Ga", "As", "Ga", "As", "Ga", "As", "Ga", "As", "Ga", "As", "Ga", "As", "Ga", "As", "Ga", "As", "Ga", "As", "Ga", "As", "Ga", "As", "Ga", "As", "Ga", "As", "Ga", "As", "Ga", "As", "Ga", "As", "As", "As", "As", "As", "As", "Ga", "Ga", "Ga", "Ga", "Ga", "Ga", "Ga", "Ga", "As", "Ga", "Ga", "As", "As", "As", "As", "As", "As", "Ga", "As", "As", "Ga", "Ga", "As", "Ga", "Ga", "Ga", "Ga", "Ga", "Ga", "Ga", "Ga", "Ga", "Ga", "Ga", "Ga", "Ga", "Ga", "Ga", "Ga", "Ga", "Ga", "Ga", "Ga", "Ga", "Ga", "Ga", "Ga", "Ga", "Ga", "Ga", "Ga", "Ga", "Ga", "Ga", "Ga", "Ga", "Ga", "Ga", "Ga", "Ga", "Ga", "Ga", "Ga", "Ga", "Ga", "Ga", "Ga", "Ga", "Ga", "Ga", "Ga", "Ga", "Ga", "Ga", "Ga", "Ga", "Ga", "Ga", "Ga", "Ga", "Ga", "Ga", "Ga", "Ga", "Ga", "Ga", "Ga", "Ga", "Ga", "Ga", "Ga", "Ga", "Ga", "Ga"], "cartesian_positions_angstrom": [[-6.433, -1.348, -17.806], [-3.779, 2.776, -17.782], [-8.032, 1.032, -17.678], [-4.195, -3.332, -17.734], [-4.451, 0.3, -17.878], [-1.779, -0.267, -17.72], [-9.902, -6.894, -17.678], [-2.629, -5.557, -17.778], [-3.805, -9.704, -17.6], [-5.579, -5.634, -17.709], [-8.812, -4.515, -17.672], [-6.076, 2.117, -16.493], [-1.746, -3.162, -16.291], [-5.877, -8.904, -16.209], [-10.028, -3.007, -16.054], [-6.543, -3.49, -16.368], [-7.922, 4.48, -16.2], [-7.634, -6.492, -16.277], [-8.415, -1.114, -16.18], [-4.042, -7.043, -16.16], [-3.678, -1.366, -16.149], [-5.965, 1.382, -14.111], [-2.024, -4.227, -14.034], [-1.986, 1.361, -14.006], [-10.012, -4.263, -13.954], [-3.981, -0.105, -14.046], [-7.981, 5.617, -14.008], [-4.033, -5.704, -14.073], [-8.031, 0.02, -14.011], [-6.026, -4.192, -14.033], [-7.983, -5.675, -13.982], [-5.997, 2.823, -12.079], [-5.991, -8.502, -12.032], [-2.015, -2.822, -12.022], [-10.028, -2.805, -12.0], [-8.006, 4.223, -12.008], [-6.02, -2.784, -12.027], [-4.011, -7.062, -12.02], [-8.007, -7.11, -12.019], [-4.006, -1.406, -11.988], [-8.027, -1.391, -12.01], [-6.009, 1.418, -10.05], [-1.989, 1.41, -10.03], [-2.007, -4.253, -10.024], [-10.02, -4.252, -10.016], [-6.018, -4.249, -10.044], [-8.005, 5.659, -10.014], [-8.018, -5.672, -10.022], [-4.014, -5.664, -10.014], [-4.003, 0.012, -10.004], [-8.018, 0.012, -10.008], [-6.011, 2.832, -8.031], [-6.008, -8.51, -8.024], [-10.022, -2.834, -8.015], [-2.006, -2.836, -8.02], [-6.016, -2.839, -8.026], [-8.017, 4.246, -8.01], [-4.011, -1.419, -8.012], [-8.016, -7.092, -8.018], [-8.017, -1.417, -8.014], [-4.009, -7.088, -8.014], [-4.01, 0.0, -6.015], [-6.015, -4.253, -6.015], [-8.019, -5.671, -6.015], [-6.015, 1.418, -6.015], [-4.01, -11.341, -6.015], [-2.005, -4.253, -6.015], [-4.01, -5.671, -6.015], [-2.005, 1.418, -6.015], [-8.019, 0.0, -6.015], [-10.024, -4.253, -6.015], [-6.015, -8.506, -4.01], [-4.01, -1.418, -4.01], [-6.015, -2.835, -4.01], [-8.019, -7.088, -4.01], [-10.024, -2.835, -4.01], [-8.019, 4.253, -4.01], [-2.005, -2.835, -4.01], [-4.01, -7.088, -4.01], [-6.015, 2.835, -4.01], [-8.019, -1.418, -4.01], [-4.01, -5.671, -2.005], [-2.005, 1.418, -2.005], [-4.01, 0.0, -2.005], [-6.015, -4.253, -2.005], [-8.019, 0.0, -2.005], [-10.024, -4.253, -2.005], [0.0, 0.0, -2.005], [-2.005, -4.253, -2.005], [-8.019, -5.671, -2.005], [-6.015, 1.418, -2.005], [-2.005, -2.835, 0.0], [-4.01, -7.088, 0.0], [-6.015, -8.506, 0.0], [-4.01, -1.418, 0.0], [-6.015, 2.835, 0.0], [-8.019, -1.418, 0.0], [-10.024, -2.835, 0.0], [-8.019, 4.253, 0.0], [-6.015, -2.835, 0.0], [-8.019, -7.088, 0.0], [0.0, 0.0, 2.005], [-2.005, -4.253, 2.005], [-4.01, -5.671, 2.005], [-6.015, -9.924, 2.005], [-8.019, -5.671, 2.005], [-6.015, 1.418, 2.005], [-8.019, 0.0, 2.005], [-10.024, -4.253, 2.005], [-4.01, 0.0, 2.005], [-6.015, -4.253, 2.005], [-10.024, -2.835, 4.01], [-8.019, 4.253, 4.01], [-2.005, -2.835, 4.01], [-4.01, -7.088, 4.01], [-6.015, -2.835, 4.01], [-8.019, -7.088, 4.01], [-6.015, 2.835, 4.01], [-8.019, -1.418, 4.01], [-6.015, -8.506, 4.01], [-4.01, -1.418, 4.01], [-8.019, 0.0, 6.015], [-10.024, -4.253, 6.015], [0.0, 0.0, 6.015], [-2.005, -4.253, 6.015], [-4.01, 0.0, 6.015], [-6.015, -4.253, 6.015], [-8.019, -5.671, 6.015], [-6.015, 1.418, 6.015], [-4.01, -5.671, 6.015], [-2.005, 1.418, 6.015], [-8.026, -7.093, 8.012], [-8.025, 4.252, 8.03], [-4.025, -7.076, 8.015], [-4.001, -1.412, 8.027], [-8.015, -1.406, 8.021], [-10.028, -2.796, 7.983], [-6.01, -2.815, 8.008], [-6.022, -8.507, 8.02], [-2.004, -2.835, 8.018], [-6.021, 2.827, 8.023], [-8.024, -5.612, 9.964], [-8.02, 5.719, 10.006], [-4.022, -5.628, 9.998], [-10.04, -4.239, 9.941], [-4.01, -0.015, 10.054], [-8.033, -0.015, 10.05], [-6.024, -4.215, 10.016], [-2.019, 1.431, 10.037], [-1.996, -4.26, 10.017], [-6.017, 1.39, 10.008], [-8.056, -7.015, 11.949], [-7.954, 4.271, 11.982], [-10.058, -2.916, 11.967], [-4.02, -7.085, 11.963], [-3.98, -1.486, 12.039], [-6.073, -8.472, 12.027], [-1.922, -2.862, 12.02], [-8.079, -1.455, 12.051], [-5.983, 2.786, 12.012], [-6.021, -2.89, 12.095], [-9.918, -3.986, 14.199], [-2.458, 1.905, 14.263], [-7.93, -5.915, 14.155], [-3.742, -5.931, 14.12], [-1.316, -3.76, 14.258], [-8.105, 4.856, 14.358], [-5.999, -4.194, 14.236], [-5.515, 1.538, 14.077], [-8.932, -0.608, 14.254], [-3.947, -0.403, 14.258], [-2.223, -1.618, 15.648], [-7.016, 2.84, 15.694], [-7.993, -2.69, 15.627], [-6.858, -0.047, 15.664], [-5.826, -6.878, 15.538], [-4.368, -9.97, 15.607], [-10.996, -2.102, 15.692], [-5.319, -2.212, 15.853], [-9.894, -6.08, 15.8], [-3.452, -3.989, 15.727], [-8.237, -8.25, 15.758], [-2.9, -4.722, 18.065], [-0.888, 1.054, 18.042], [-8.77, -2.781, 18.032], [-4.927, -0.823, 18.063], [-7.012, 2.999, 18.188], [-6.743, -6.47, 17.923], [-3.219, -7.288, 18.12], [-1.467, -1.498, 18.056], [-9.332, -5.33, 18.096], [-5.27, -3.465, 18.144], [-7.327, 0.401, 18.103], [-3.423, 2.255, 18.036], [-9.265, -0.67, 19.617], [-7.387, 5.078, 19.696], [-7.3, -4.425, 19.625], [-3.372, -2.493, 19.686], [-5.356, 1.345, 19.658], [-5.373, -8.207, 19.592], [-9.01, 1.999, 19.626], [-10.85, -3.698, 19.673], [-6.863, -1.806, 19.684], [-2.909, 0.123, 19.669], [-4.818, 3.936, 19.654], [-4.856, -5.646, 19.638], [-9.909, -0.76, 22.011], [-7.912, 4.856, 22.139], [-7.744, -4.583, 22.071], [-3.861, -2.782, 22.086], [-5.953, 1.063, 22.078], [-5.817, -8.394, 22.039], [-10.255, -3.402, 22.097], [-8.445, 2.231, 22.055], [-8.375, -7.16, 22.085], [-4.324, -5.357, 22.028], [-6.356, -1.553, 22.068], [-2.304, 0.368, 22.105], [-8.279, -2.494, 23.708], [-6.406, 3.164, 23.639], [-6.285, -6.321, 23.586], [-2.565, -4.463, 24.049], [-4.344, -0.6, 23.526], [-4.275, -10.028, 23.727], [-8.051, 0.155, 23.614], [-9.783, -5.5, 23.644], [-5.792, -3.658, 23.73], [-1.933, -1.892, 23.682], [-3.878, 2.052, 23.571], [-3.736, -7.453, 23.685]]}}, {"contact_face": "(010)", "contact_strains_percent": [0.1, -6.4], "area_angstrom2": 113.7, "formula": "As75Ga165", "electron_barrier_eV": 0.93, "hole_barrier_eV": 0.3, "interface_energy_J_per_m2": 0.61, "k_mesh": [4, 2, 1], "largest_force_eV_per_angstrom": 0.039, "relaxation_settled": true, "thickest_mixed_layer_angstrom": 0.0, "contact_atoms": 92, "contact_atoms_over_3.6_angstrom_from_the_semiconductors": 72, "structure_from_the_learned_potential": {"lattice_angstrom": [[-8.019, 5.671, 0.0], [-4.01, -11.341, 0.0], [2.502, 3.155, 45.671]], "species": ["Ga", "Ga", "Ga", "Ga", "Ga", "Ga", "Ga", "Ga", "Ga", "Ga", "Ga", "Ga", "Ga", "Ga", "Ga", "Ga", "Ga", "Ga", "Ga", "Ga", "Ga", "As", "As", "As", "Ga", "Ga", "Ga", "As", "As", "Ga", "Ga", "Ga", "Ga", "Ga", "Ga", "Ga", "As", "As", "As", "As", "As", "As", "As", "As", "As", "As", "Ga", "Ga", "Ga", "Ga", "Ga", "Ga", "Ga", "Ga", "Ga", "Ga", "As", "As", "As", "As", "As", "Ga", "As", "Ga", "As", "Ga", "As", "Ga", "As", "Ga", "As", "Ga", "As", "Ga", "As", "Ga", "As", "Ga", "As", "Ga", "As", "Ga", "As", "Ga", "As", "Ga", "As", "Ga", "As", "Ga", "As", "Ga", "As", "Ga", "As", "Ga", "As", "Ga", "As", "Ga", "As", "Ga", "As", "Ga", "As", "Ga", "As", "Ga", "As", "Ga", "As", "Ga", "As", "Ga", "As", "Ga", "As", "Ga", "As", "Ga", "As", "Ga", "As", "Ga", "As", "Ga", "As", "Ga", "As", "Ga", "As", "As", "As", "As", "As", "As", "Ga", "Ga", "Ga", "Ga", "Ga", "Ga", "Ga", "Ga", "Ga", "Ga", "As", "As", "As", "As", "As", "As", "As", "As", "Ga", "Ga", "Ga", "As", "As", "Ga", "Ga", "Ga", "Ga", "As", "As", "As", "Ga", "Ga", "As", "Ga", "As", "Ga", "Ga", "Ga", "Ga", "Ga", "Ga", "Ga", "Ga", "Ga", "Ga", "Ga", "Ga", "Ga", "Ga", "Ga", "Ga", "Ga", "Ga", "Ga", "Ga", "Ga", "Ga", "Ga", "Ga", "Ga", "Ga", "Ga", "Ga", "Ga", "Ga", "Ga", "Ga", "Ga", "Ga", "Ga", "Ga", "Ga", "Ga", "Ga", "Ga", "Ga", "Ga", "Ga", "Ga", "Ga", "Ga", "Ga", "Ga", "Ga", "Ga", "Ga", "Ga", "Ga", "Ga", "Ga", "Ga", "Ga", "Ga", "Ga", "Ga", "Ga", "Ga", "Ga", "Ga", "Ga", "Ga", "Ga", "Ga", "Ga"], "cartesian_positions_angstrom": [[-0.636, 0.374, -17.899], [-2.545, -1.402, -17.79], [-3.544, -8.644, -17.717], [-3.891, 1.008, -17.729], [-8.174, 2.311, -17.798], [-5.849, -6.824, -17.745], [-9.986, -5.945, -17.634], [-7.518, -4.66, -17.674], [-6.604, 0.096, -17.72], [-4.682, -4.449, -17.625], [-9.462, -0.005, -17.67], [-6.076, -9.077, -16.454], [-9.486, -3.444, -16.299], [-5.832, 2.535, -16.386], [-2.466, -3.561, -16.401], [-4.627, -1.062, -16.174], [-7.937, -6.982, -16.142], [-3.599, -6.513, -16.297], [-6.171, -3.089, -16.054], [-7.938, 4.271, -16.17], [-8.034, -1.332, -16.022], [-1.982, 1.385, -14.125], [-9.98, -4.354, -14.056], [-6.044, 1.517, -14.075], [-8.014, 5.573, -14.075], [-4.067, 0.047, -14.028], [-8.036, 0.062, -14.028], [-6.0, -4.318, -13.955], [-2.032, -4.179, -14.034], [-7.976, -5.778, -13.972], [-3.958, -5.703, -14.0], [-9.988, -2.857, -12.072], [-5.992, -8.539, -12.074], [-6.025, 2.857, -12.021], [-6.026, -2.818, -12.015], [-2.022, -2.76, -12.037], [-8.021, -1.388, -12.035], [-4.036, -1.377, -12.035], [-8.016, 4.279, -12.006], [-7.996, -7.139, -11.977], [-3.986, -7.132, -12.034], [-2.013, -4.242, -10.054], [-10.004, -4.259, -10.04], [-1.995, 1.409, -10.041], [-6.026, 1.415, -10.028], [-6.006, -4.252, -10.02], [-8.031, -0.001, -10.016], [-4.015, 0.012, -10.017], [-4.005, -5.68, -10.036], [-8.001, -5.68, -10.005], [-8.007, 5.68, -10.004], [-10.018, -2.84, -8.027], [-6.009, -8.507, -8.028], [-2.009, -2.838, -8.028], [-6.016, 2.833, -8.02], [-6.011, -2.834, -8.016], [-4.01, -1.415, -8.018], [-8.019, -1.419, -8.013], [-8.019, 4.248, -8.012], [-4.003, -7.091, -8.023], [-8.017, -7.096, -8.007], [-4.01, 0.0, -6.015], [-6.015, -4.253, -6.015], [-8.019, -5.671, -6.015], [-6.015, 1.418, -6.015], [-4.01, -11.341, -6.015], [-2.005, -4.253, -6.015], [-4.01, -5.671, -6.015], [-2.005, 1.418, -6.015], [-8.019, 0.0, -6.015], [-10.024, -4.253, -6.015], [-6.015, -8.506, -4.01], [-4.01, -1.418, -4.01], [-6.015, -2.835, -4.01], [-8.019, -7.088, -4.01], [-10.024, -2.835, -4.01], [-8.019, 4.253, -4.01], [-2.005, -2.835, -4.01], [-4.01, -7.088, -4.01], [-6.015, 2.835, -4.01], [-8.019, -1.418, -4.01], [-4.01, -5.671, -2.005], [-2.005, 1.418, -2.005], [-4.01, 0.0, -2.005], [-6.015, -4.253, -2.005], [-8.019, 0.0, -2.005], [-10.024, -4.253, -2.005], [0.0, 0.0, -2.005], [-2.005, -4.253, -2.005], [-8.019, -5.671, -2.005], [-6.015, 1.418, -2.005], [-2.005, -2.835, 0.0], [-4.01, -7.088, 0.0], [-6.015, -8.506, 0.0], [-4.01, -1.418, 0.0], [-6.015, 2.835, 0.0], [-8.019, -1.418, 0.0], [-10.024, -2.835, 0.0], [-8.019, 4.253, 0.0], [-6.015, -2.835, 0.0], [-8.019, -7.088, 0.0], [0.0, 0.0, 2.005], [-2.005, -4.253, 2.005], [-4.01, -5.671, 2.005], [-6.015, -9.924, 2.005], [-8.019, -5.671, 2.005], [-6.015, 1.418, 2.005], [-8.019, 0.0, 2.005], [-10.024, -4.253, 2.005], [-4.01, 0.0, 2.005], [-6.015, -4.253, 2.005], [-10.024, -2.835, 4.01], [-8.019, 4.253, 4.01], [-2.005, -2.835, 4.01], [-4.01, -7.088, 4.01], [-6.015, -2.835, 4.01], [-8.019, -7.088, 4.01], [-6.015, 2.835, 4.01], [-8.019, -1.418, 4.01], [-6.015, -8.506, 4.01], [-4.01, -1.418, 4.01], [-8.019, 0.0, 6.015], [-10.024, -4.253, 6.015], [0.0, 0.0, 6.015], [-2.005, -4.253, 6.015], [-4.01, 0.0, 6.015], [-6.015, -4.253, 6.015], [-8.019, -5.671, 6.015], [-6.015, 1.418, 6.015], [-4.01, -5.671, 6.015], [-2.005, 1.418, 6.015], [-8.018, 4.247, 8.011], [-8.019, -7.09, 8.003], [-8.023, -1.426, 8.013], [-4.01, -1.414, 8.032], [-4.012, -7.083, 8.034], [-6.012, 2.832, 8.014], [-2.01, -2.835, 8.017], [-6.014, -8.508, 8.02], [-10.03, -2.835, 8.023], [-6.01, -2.84, 8.026], [-8.012, 5.672, 10.006], [-8.018, -5.657, 9.996], [-8.038, -0.003, 10.01], [-4.004, -5.668, 10.058], [-4.013, -0.012, 10.06], [-6.028, 1.394, 10.004], [-1.997, 1.408, 10.021], [-2.011, -4.238, 10.032], [-10.025, -4.244, 10.04], [-6.009, -4.242, 10.048], [-8.032, -7.157, 11.924], [-8.018, 4.267, 12.008], [-8.042, -1.397, 12.029], [-6.045, 2.823, 11.985], [-5.986, -8.493, 12.007], [-2.006, -2.812, 12.036], [-3.987, -7.071, 12.091], [-4.019, -1.402, 12.104], [-6.049, -2.814, 12.065], [-10.008, -2.837, 12.069], [-7.994, 5.674, 14.006], [-8.048, -5.896, 13.977], [-6.096, -4.368, 13.982], [-6.061, 1.409, 13.984], [-1.94, 1.464, 14.028], [-8.028, -0.032, 14.056], [-3.999, 0.067, 14.093], [-1.98, -4.198, 14.053], [-3.99, -5.62, 14.087], [-9.966, -4.302, 14.058], [-8.067, 4.503, 16.155], [-8.099, -7.321, 16.056], [-2.138, -2.781, 16.077], [-5.94, -8.557, 16.111], [-6.783, -3.538, 16.166], [-6.16, 2.608, 16.119], [-7.813, -1.257, 16.168], [-4.134, -6.327, 16.449], [-3.759, -0.828, 16.382], [-9.498, -3.42, 16.345], [-4.012, 1.702, 17.489], [-8.292, -5.439, 17.552], [-2.605, -4.497, 17.848], [-6.612, 0.419, 17.699], [-4.006, -8.546, 17.742], [-10.989, -5.196, 17.756], [-9.819, -1.261, 17.755], [-5.483, -1.994, 17.798], [-1.786, -0.028, 17.987], [-5.631, -4.926, 17.992], [-8.172, 2.528, 17.887], [-5.368, -9.752, 19.977], [-7.471, 3.559, 20.076], [-5.596, -0.232, 20.049], [-3.41, -3.885, 20.108], [-9.523, -2.023, 20.124], [-7.301, -5.764, 19.935], [-4.14, 1.992, 19.986], [-2.189, -1.577, 20.016], [-8.436, 0.453, 19.799], [-6.09, -3.246, 20.051], [-4.154, -7.382, 20.039], [-10.014, -5.507, 20.022], [-3.188, 0.275, 21.699], [-9.208, 2.212, 21.724], [-7.366, -1.404, 21.629], [-5.161, -5.382, 21.527], [-11.173, -3.703, 21.53], [-9.187, -7.473, 21.456], [-8.517, 5.347, 21.694], [-6.563, 1.59, 21.721], [-4.421, -2.016, 21.685], [-10.525, -0.162, 21.635], [-8.373, -3.922, 21.454], [-6.489, -7.796, 21.413], [-3.404, 0.777, 24.144], [-9.502, 2.62, 24.151], [-7.449, -1.211, 24.103], [-5.598, -4.992, 23.982], [-11.48, -3.059, 23.908], [-9.422, -6.859, 23.886], [-6.131, 1.116, 24.154], [-4.205, -2.657, 24.082], [-10.304, -0.694, 24.038], [-8.262, -4.504, 23.882], [-6.301, -8.074, 23.904], [-8.093, 4.974, 24.097], [-5.131, -0.81, 25.601], [-3.302, -4.566, 25.602], [-9.244, -2.589, 25.469], [-7.291, -6.107, 25.966], [-5.071, -10.028, 25.576], [-7.146, 3.031, 25.538], [-2.333, -1.058, 25.586], [-8.515, 0.687, 25.578], [-6.575, -3.208, 25.666], [-4.635, -6.872, 25.532], [-10.392, -4.945, 25.604], [-4.379, 2.75, 25.505]]}, "structure_relaxed_in_r2scan": {"lattice_angstrom": [[-8.019, 5.671, 0.0], [-4.01, -11.341, 0.0], [2.59, 3.096, 45.76]], "species": ["Ga", "Ga", "Ga", "Ga", "Ga", "Ga", "Ga", "Ga", "Ga", "Ga", "Ga", "Ga", "Ga", "Ga", "Ga", "Ga", "Ga", "Ga", "Ga", "Ga", "Ga", "As", "As", "As", "Ga", "Ga", "Ga", "As", "As", "Ga", "Ga", "Ga", "Ga", "Ga", "Ga", "Ga", "As", "As", "As", "As", "As", "As", "As", "As", "As", "As", "Ga", "Ga", "Ga", "Ga", "Ga", "Ga", "Ga", "Ga", "Ga", "Ga", "As", "As", "As", "As", "As", "Ga", "As", "Ga", "As", "Ga", "As", "Ga", "As", "Ga", "As", "Ga", "As", "Ga", "As", "Ga", "As", "Ga", "As", "Ga", "As", "Ga", "As", "Ga", "As", "Ga", "As", "Ga", "As", "Ga", "As", "Ga", "As", "Ga", "As", "Ga", "As", "Ga", "As", "Ga", "As", "Ga", "As", "Ga", "As", "Ga", "As", "Ga", "As", "Ga", "As", "Ga", "As", "Ga", "As", "Ga", "As", "Ga", "As", "Ga", "As", "Ga", "As", "Ga", "As", "Ga", "As", "Ga", "As", "Ga", "As", "As", "As", "As", "As", "As", "Ga", "Ga", "Ga", "Ga", "Ga", "Ga", "Ga", "Ga", "Ga", "Ga", "As", "As", "As", "As", "As", "As", "As", "As", "Ga", "Ga", "Ga", "As", "As", "Ga", "Ga", "Ga", "Ga", "As", "As", "As", "Ga", "Ga", "As", "Ga", "As", "Ga", "Ga", "Ga", "Ga", "Ga", "Ga", "Ga", "Ga", "Ga", "Ga", "Ga", "Ga", "Ga", "Ga", "Ga", "Ga", "Ga", "Ga", "Ga", "Ga", "Ga", "Ga", "Ga", "Ga", "Ga", "Ga", "Ga", "Ga", "Ga", "Ga", "Ga", "Ga", "Ga", "Ga", "Ga", "Ga", "Ga", "Ga", "Ga", "Ga", "Ga", "Ga", "Ga", "Ga", "Ga", "Ga", "Ga", "Ga", "Ga", "Ga", "Ga", "Ga", "Ga", "Ga", "Ga", "Ga", "Ga", "Ga", "Ga", "Ga", "Ga", "Ga", "Ga", "Ga", "Ga", "Ga", "Ga", "Ga", "Ga"], "cartesian_positions_angstrom": [[-0.466, 0.438, -17.864], [-2.396, -1.33, -17.774], [-3.503, -8.518, -17.713], [-3.976, 1.012, -17.653], [-8.172, 2.29, -17.798], [-5.859, -6.853, -17.793], [-9.92, -6.169, -17.607], [-7.621, -4.683, -17.669], [-6.606, 0.006, -17.808], [-4.804, -4.393, -17.668], [-9.515, 0.019, -17.706], [-6.027, -9.131, -16.467], [-9.529, -3.456, -16.296], [-5.829, 2.545, -16.356], [-2.482, -3.501, -16.361], [-4.51, -1.175, -16.198], [-7.835, -7.026, -16.131], [-3.643, -6.388, -16.344], [-6.244, -3.103, -16.027], [-7.953, 4.261, -16.154], [-8.026, -1.302, -16.086], [-1.974, 1.379, -14.112], [-9.967, -4.357, -14.035], [-6.038, 1.493, -14.066], [-8.004, 5.575, -14.056], [-4.058, 0.016, -14.039], [-8.058, 0.042, -14.046], [-6.019, -4.301, -13.917], [-2.038, -4.164, -14.006], [-7.973, -5.796, -13.966], [-3.975, -5.684, -14.016], [-9.989, -2.849, -12.065], [-5.99, -8.542, -12.065], [-6.026, 2.85, -12.017], [-6.031, -2.803, -11.994], [-2.022, -2.753, -12.014], [-8.025, -1.378, -12.028], [-4.036, -1.372, -12.016], [-8.014, 4.277, -11.99], [-7.994, -7.15, -11.96], [-3.991, -7.126, -12.046], [-2.015, -4.241, -10.046], [-10.004, -4.252, -10.037], [-1.995, 1.411, -10.034], [-6.028, 1.416, -10.023], [-6.007, -4.251, -10.013], [-8.035, 0.005, -10.011], [-4.015, 0.02, -10.006], [-4.006, -5.681, -10.043], [-8.003, -5.675, -10.0], [-8.004, 5.685, -9.998], [-10.018, -2.838, -8.025], [-6.008, -8.505, -8.026], [-2.009, -2.838, -8.025], [-6.017, 2.836, -8.018], [-6.011, -2.834, -8.013], [-4.009, -1.416, -8.015], [-8.019, -1.418, -8.013], [-8.02, 4.251, -8.011], [-4.003, -7.087, -8.025], [-8.017, -7.095, -8.006], [-4.01, 0.0, -6.015], [-6.015, -4.253, -6.015], [-8.019, -5.671, -6.015], [-6.015, 1.418, -6.015], [-4.01, -11.341, -6.015], [-2.005, -4.253, -6.015], [-4.01, -5.671, -6.015], [-2.005, 1.418, -6.015], [-8.019, 0.0, -6.015], [-10.024, -4.253, -6.015], [-6.015, -8.506, -4.01], [-4.01, -1.418, -4.01], [-6.015, -2.835, -4.01], [-8.019, -7.088, -4.01], [-10.024, -2.835, -4.01], [-8.019, 4.253, -4.01], [-2.005, -2.835, -4.01], [-4.01, -7.088, -4.01], [-6.015, 2.835, -4.01], [-8.019, -1.418, -4.01], [-4.01, -5.671, -2.005], [-2.005, 1.418, -2.005], [-4.01, 0.0, -2.005], [-6.015, -4.253, -2.005], [-8.019, 0.0, -2.005], [-10.024, -4.253, -2.005], [0.0, 0.0, -2.005], [-2.005, -4.253, -2.005], [-8.019, -5.671, -2.005], [-6.015, 1.418, -2.005], [-2.005, -2.835, 0.0], [-4.01, -7.088, 0.0], [-6.015, -8.506, 0.0], [-4.01, -1.418, 0.0], [-6.015, 2.835, 0.0], [-8.019, -1.418, 0.0], [-10.024, -2.835, 0.0], [-8.019, 4.253, 0.0], [-6.015, -2.835, 0.0], [-8.019, -7.088, 0.0], [0.0, 0.0, 2.005], [-2.005, -4.253, 2.005], [-4.01, -5.671, 2.005], [-6.015, -9.924, 2.005], [-8.019, -5.671, 2.005], [-6.015, 1.418, 2.005], [-8.019, 0.0, 2.005], [-10.024, -4.253, 2.005], [-4.01, 0.0, 2.005], [-6.015, -4.253, 2.005], [-10.024, -2.835, 4.01], [-8.019, 4.253, 4.01], [-2.005, -2.835, 4.01], [-4.01, -7.088, 4.01], [-6.015, -2.835, 4.01], [-8.019, -7.088, 4.01], [-6.015, 2.835, 4.01], [-8.019, -1.418, 4.01], [-6.015, -8.506, 4.01], [-4.01, -1.418, 4.01], [-8.019, 0.0, 6.015], [-10.024, -4.253, 6.015], [0.0, 0.0, 6.015], [-2.005, -4.253, 6.015], [-4.01, 0.0, 6.015], [-6.015, -4.253, 6.015], [-8.019, -5.671, 6.015], [-6.015, 1.418, 6.015], [-4.01, -5.671, 6.015], [-2.005, 1.418, 6.015], [-8.015, 4.248, 8.006], [-8.019, -7.086, 8.006], [-8.023, -1.424, 8.012], [-4.008, -1.412, 8.028], [-4.013, -7.076, 8.038], [-6.011, 2.834, 8.011], [-2.008, -2.831, 8.014], [-6.013, -8.502, 8.015], [-10.031, -2.83, 8.018], [-6.009, -2.834, 8.023], [-8.01, 5.68, 9.992], [-8.017, -5.646, 9.991], [-8.039, -0.0, 10.008], [-4.004, -5.656, 10.057], [-4.01, -0.009, 10.052], [-6.025, 1.389, 9.991], [-1.997, 1.412, 10.01], [-2.009, -4.235, 10.024], [-10.026, -4.238, 10.029], [-6.011, -4.234, 10.044], [-8.028, -7.161, 11.907], [-8.014, 4.266, 11.982], [-8.055, -1.386, 12.03], [-6.045, 2.824, 11.961], [-5.973, -8.486, 11.989], [-2.008, -2.801, 12.018], [-3.988, -7.051, 12.094], [-4.023, -1.396, 12.092], [-6.058, -2.794, 12.048], [-10.018, -2.828, 12.05], [-7.989, 5.644, 13.997], [-8.043, -5.877, 13.947], [-6.111, -4.333, 13.97], [-6.064, 1.417, 13.957], [-1.938, 1.444, 13.986], [-8.046, -0.014, 14.068], [-4.0, 0.066, 14.095], [-1.992, -4.159, 14.047], [-4.006, -5.601, 14.108], [-9.98, -4.301, 14.026], [-8.068, 4.484, 16.16], [-8.045, -7.302, 16.054], [-2.133, -2.757, 16.111], [-5.891, -8.548, 16.035], [-6.849, -3.548, 16.153], [-6.136, 2.658, 16.076], [-7.824, -1.234, 16.21], [-4.115, -6.255, 16.492], [-3.835, -0.818, 16.407], [-9.542, -3.449, 16.326], [-3.994, 1.705, 17.411], [-8.302, -5.435, 17.572], [-2.615, -4.459, 17.857], [-6.449, 0.479, 17.613], [-3.974, -8.549, 17.643], [-11.017, -5.21, 17.761], [-9.86, -1.256, 17.713], [-5.561, -1.992, 17.773], [-1.84, -0.086, 17.956], [-5.673, -4.892, 17.95], [-8.106, 2.543, 17.872], [-5.268, -9.776, 19.909], [-7.484, 3.48, 20.129], [-5.61, -0.252, 20.073], [-3.341, -3.901, 20.162], [-9.47, -1.946, 20.105], [-7.245, -5.63, 19.926], [-4.02, 1.961, 19.903], [-2.169, -1.591, 20.021], [-8.44, 0.513, 19.701], [-6.08, -3.147, 20.085], [-4.077, -7.443, 20.019], [-9.952, -5.643, 19.997], [-3.193, 0.263, 21.678], [-9.234, 2.124, 21.826], [-7.414, -1.316, 21.72], [-5.151, -5.399, 21.523], [-11.068, -3.8, 21.49], [-9.202, -7.63, 21.443], [-8.555, 5.322, 21.731], [-6.632, 1.526, 21.836], [-4.368, -2.046, 21.744], [-10.568, -0.218, 21.704], [-8.409, -3.857, 21.42], [-6.484, -7.746, 21.292], [-3.413, 0.798, 24.109], [-9.487, 2.728, 24.237], [-7.512, -1.248, 24.199], [-5.601, -5.046, 23.984], [-11.452, -3.081, 23.834], [-9.367, -6.866, 23.834], [-6.084, 1.027, 24.258], [-4.196, -2.726, 24.115], [-10.307, -0.698, 24.104], [-8.268, -4.491, 23.829], [-6.244, -8.002, 23.781], [-8.027, 5.007, 24.13], [-5.135, -0.932, 25.672], [-3.332, -4.62, 25.641], [-9.358, -2.638, 25.489], [-7.398, -6.014, 26.125], [-5.016, -9.923, 25.658], [-7.054, 3.019, 25.563], [-2.319, -0.926, 25.633], [-8.525, 0.711, 25.645], [-6.631, -3.286, 25.698], [-4.723, -6.934, 25.639], [-10.355, -5.015, 25.686], [-4.263, 2.794, 25.47]]}}, {"contact_face": "(110)", "contact_strains_percent": [-0.1, -4.8], "area_angstrom2": 113.7, "formula": "As65Ga160", "electron_barrier_eV": 0.78, "hole_barrier_eV": 0.45, "interface_energy_J_per_m2": 0.74, "k_mesh": [4, 2, 1], "largest_force_eV_per_angstrom": 0.057, "relaxation_settled": true, "thickest_mixed_layer_angstrom": 0.0, "contact_atoms": 94, "contact_atoms_over_3.6_angstrom_from_the_semiconductors": 66, "structure_from_the_learned_potential": {"lattice_angstrom": [[-8.019, 5.671, 0.0], [-4.01, -11.341, 0.0], [-5.267, -0.815, 42.316]], "species": ["Ga", "Ga", "Ga", "Ga", "Ga", "Ga", "Ga", "Ga", "Ga", "Ga", "Ga", "Ga", "Ga", "Ga", "Ga", "Ga", "Ga", "Ga", "Ga", "Ga", "Ga", "Ga", "Ga", "Ga", "Ga", "As", "Ga", "Ga", "Ga", "Ga", "As", "As", "As", "As", "As", "As", "As", "As", "Ga", "As", "Ga", "Ga", "Ga", "Ga", "Ga", "Ga", "Ga", "Ga", "Ga", "As", "As", "As", "As", "As", "Ga", "As", "Ga", "As", "Ga", "As", "Ga", "As", "Ga", "As", "Ga", "As", "Ga", "As", "Ga", "As", "Ga", "As", "Ga", "As", "Ga", "As", "Ga", "As", "Ga", "As", "Ga", "As", "Ga", "As", "Ga", "As", "Ga", "As", "Ga", "As", "Ga", "As", "Ga", "As", "Ga", "As", "Ga", "As", "Ga", "As", "Ga", "As", "Ga", "As", "Ga", "As", "Ga", "As", "Ga", "As", "Ga", "As", "Ga", "As", "Ga", "As", "Ga", "As", "Ga", "As", "Ga", "As", "Ga", "As", "As", "As", "As", "As", "As", "Ga", "Ga", "Ga", "Ga", "Ga", "Ga", "Ga", "Ga", "Ga", "Ga", "As", "As", "As", "As", "As", "As", "As", "Ga", "Ga", "As", "Ga", "As", "Ga", "As", "Ga", "Ga", "Ga", "Ga", "Ga", "Ga", "Ga", "Ga", "Ga", "Ga", "Ga", "Ga", "Ga", "Ga", "Ga", "Ga", "Ga", "Ga", "Ga", "Ga", "Ga", "Ga", "Ga", "Ga", "Ga", "Ga", "Ga", "Ga", "Ga", "Ga", "Ga", "Ga", "Ga", "Ga", "Ga", "Ga", "Ga", "Ga", "Ga", "Ga", "Ga", "Ga", "Ga", "Ga", "Ga", "Ga", "Ga", "Ga", "Ga", "Ga", "Ga", "Ga", "Ga", "Ga", "Ga", "Ga", "Ga", "Ga", "Ga", "Ga", "Ga", "Ga", "Ga", "Ga", "Ga", "Ga", "Ga", "Ga", "Ga", "Ga", "Ga", "Ga"], "cartesian_positions_angstrom": [[-8.655, -1.764, -16.412], [-4.778, -0.84, -16.733], [-5.19, -10.189, -16.814], [-6.965, 2.959, -16.682], [-3.052, -4.638, -16.457], [-7.134, -6.275, -16.529], [-10.62, -3.539, -16.579], [-6.292, -2.686, -15.856], [-4.354, 2.916, -15.75], [-4.716, -6.504, -15.762], [-8.406, 1.035, -15.787], [-10.118, -6.174, -15.693], [-2.263, -1.041, -15.534], [-4.467, -8.75, -14.645], [-2.094, -3.366, -14.428], [-2.709, 1.45, -14.252], [-7.263, -0.694, -14.34], [-6.242, -4.444, -14.238], [-6.172, 1.738, -14.27], [-4.528, -0.344, -14.175], [-0.215, -0.09, -14.142], [-8.193, -5.839, -14.01], [-10.084, -4.06, -14.108], [-3.904, -5.048, -13.667], [-6.005, -8.484, -12.141], [-7.894, -1.498, -12.079], [-6.128, 2.844, -12.063], [-5.974, -3.088, -12.015], [-2.016, -2.797, -12.006], [-9.963, -2.781, -12.012], [-4.099, -1.498, -12.021], [-8.068, 4.344, -11.981], [-8.082, -7.148, -11.99], [-3.939, -6.994, -12.052], [-2.008, 1.453, -10.086], [-6.034, 1.444, -10.054], [-1.991, -4.281, -10.057], [-10.01, -4.226, -10.026], [-7.981, -0.015, -10.074], [-6.009, -4.336, -9.948], [-4.034, 0.028, -10.071], [-8.024, 5.726, -9.987], [-8.035, -5.692, -9.996], [-3.993, -5.706, -9.96], [-6.027, -8.512, -8.031], [-2.0, -2.84, -8.037], [-6.03, 2.833, -8.019], [-6.006, -2.824, -8.01], [-10.0, -2.834, -8.006], [-4.0, -1.402, -8.054], [-8.009, -1.409, -8.04], [-8.024, 4.262, -8.02], [-8.036, -7.105, -8.006], [-3.998, -7.122, -7.989], [-4.01, 0.0, -6.015], [-6.015, -4.253, -6.015], [-8.019, -5.671, -6.015], [-6.015, 1.418, -6.015], [-4.01, -11.341, -6.015], [-2.005, -4.253, -6.015], [-4.01, -5.671, -6.015], [-2.005, 1.418, -6.015], [-8.019, 0.0, -6.015], [-10.024, -4.253, -6.015], [-6.015, -8.506, -4.01], [-4.01, -1.418, -4.01], [-6.015, -2.835, -4.01], [-8.019, -7.088, -4.01], [-10.024, -2.835, -4.01], [-8.019, 4.253, -4.01], [-2.005, -2.835, -4.01], [-4.01, -7.088, -4.01], [-6.015, 2.835, -4.01], [-8.019, -1.418, -4.01], [-4.01, -5.671, -2.005], [-2.005, 1.418, -2.005], [-4.01, 0.0, -2.005], [-6.015, -4.253, -2.005], [-8.019, 0.0, -2.005], [-10.024, -4.253, -2.005], [0.0, 0.0, -2.005], [-2.005, -4.253, -2.005], [-8.019, -5.671, -2.005], [-6.015, 1.418, -2.005], [-2.005, -2.835, 0.0], [-4.01, -7.088, 0.0], [-6.015, -8.506, 0.0], [-4.01, -1.418, 0.0], [-6.015, 2.835, 0.0], [-8.019, -1.418, 0.0], [-10.024, -2.835, 0.0], [-8.019, 4.253, 0.0], [-6.015, -2.835, 0.0], [-8.019, -7.088, 0.0], [0.0, 0.0, 2.005], [-2.005, -4.253, 2.005], [-4.01, -5.671, 2.005], [-6.015, -9.924, 2.005], [-8.019, -5.671, 2.005], [-6.015, 1.418, 2.005], [-8.019, 0.0, 2.005], [-10.024, -4.253, 2.005], [-4.01, 0.0, 2.005], [-6.015, -4.253, 2.005], [-10.024, -2.835, 4.01], [-8.019, 4.253, 4.01], [-2.005, -2.835, 4.01], [-4.01, -7.088, 4.01], [-6.015, -2.835, 4.01], [-8.019, -7.088, 4.01], [-6.015, 2.835, 4.01], [-8.019, -1.418, 4.01], [-6.015, -8.506, 4.01], [-4.01, -1.418, 4.01], [-8.019, 0.0, 6.015], [-10.024, -4.253, 6.015], [0.0, 0.0, 6.015], [-2.005, -4.253, 6.015], [-4.01, 0.0, 6.015], [-6.015, -4.253, 6.015], [-8.019, -5.671, 6.015], [-6.015, 1.418, 6.015], [-4.01, -5.671, 6.015], [-2.005, 1.418, 6.015], [-8.027, -1.429, 8.0], [-8.017, -7.078, 8.031], [-8.019, 4.259, 8.032], [-4.011, -7.088, 8.036], [-4.014, -1.413, 8.028], [-6.008, 2.85, 8.005], [-2.015, -2.825, 8.009], [-10.029, -2.839, 8.023], [-6.012, -2.838, 8.019], [-6.018, -8.512, 8.042], [-8.036, 0.054, 9.937], [-8.008, 5.699, 10.028], [-8.033, -5.678, 10.057], [-4.01, -5.692, 10.063], [-4.025, -0.008, 10.048], [-6.022, 1.411, 9.981], [-2.019, -4.216, 10.024], [-6.016, -4.277, 10.022], [-10.023, -4.23, 10.057], [-2.011, 1.4, 10.062], [-8.026, -1.396, 11.886], [-8.029, -7.24, 11.986], [-10.027, -2.788, 12.05], [-6.031, -2.83, 11.982], [-7.966, 4.325, 12.059], [-6.077, 2.75, 12.014], [-4.055, -7.101, 12.1], [-1.96, -2.757, 12.008], [-4.018, -1.419, 12.082], [-5.993, -8.619, 12.136], [-4.186, -5.529, 14.028], [-2.088, -4.16, 13.962], [-8.094, -0.162, 13.974], [-9.605, -3.999, 14.151], [-8.319, -6.166, 14.136], [-6.536, -4.047, 14.081], [-6.139, 1.387, 14.075], [-7.217, 5.27, 14.253], [-4.178, -0.148, 14.183], [-2.38, 1.601, 14.359], [-4.054, -9.668, 15.537], [-8.18, -2.251, 15.511], [-6.248, -5.976, 15.757], [-6.287, 3.441, 15.635], [-2.117, -2.869, 16.089], [-7.765, -8.129, 15.988], [-1.87, -0.239, 16.317], [-1.874, -5.81, 15.894], [-4.432, -1.438, 16.282], [-7.606, 1.313, 16.355], [-4.068, -7.214, 16.178], [-9.617, -4.102, 16.796], [-6.092, -3.371, 16.546], [-6.176, -0.112, 17.809], [-8.028, -5.696, 17.855], [-3.906, -3.704, 17.918], [-8.103, 3.966, 17.601], [-6.284, -9.276, 17.713], [-10.184, -1.783, 17.964], [-3.624, -0.05, 18.417], [-5.401, -5.77, 18.287], [-9.398, 1.779, 18.438], [-5.504, 3.615, 18.177], [-11.762, -3.947, 18.292], [-7.633, -2.182, 18.282], [-3.384, -2.031, 19.874], [-5.455, -7.809, 19.744], [-9.413, -0.247, 19.844], [-5.468, 1.638, 19.652], [-11.366, -5.918, 19.756], [-7.324, -4.089, 19.837], [-8.874, 3.474, 20.374], [-10.992, -2.324, 20.488], [-6.89, -0.476, 20.362], [-2.931, 1.524, 20.483], [-8.91, -6.083, 20.463], [-4.851, -4.175, 20.473], [-5.268, -1.798, 21.704], [-7.265, -7.39, 21.803], [-3.249, -5.549, 21.756], [-7.285, 2.078, 21.659], [-1.192, 0.241, 21.735], [-9.238, -3.639, 21.677], [-2.682, -1.812, 22.434], [-4.757, -7.572, 22.451], [-8.712, 0.064, 22.402], [-4.807, 1.934, 22.291], [-10.766, -5.556, 22.498], [-6.727, -3.763, 22.548], [-2.509, -3.892, 23.717], [-4.494, -9.532, 23.949], [-8.433, -2.035, 23.645], [-4.571, -0.145, 23.595], [-6.587, 3.679, 23.756], [-6.425, -5.85, 23.876], [-8.094, 1.739, 24.355], [-9.877, -4.063, 24.461], [-6.003, -2.11, 24.546], [-2.043, -0.173, 24.382], [-8.122, -7.762, 24.458], [-3.846, -6.012, 24.444]]}, "structure_relaxed_in_r2scan": {"lattice_angstrom": [[-8.019, 5.671, 0.0], [-4.01, -11.341, 0.0], [-5.243, -0.766, 42.363]], "species": ["Ga", "Ga", "Ga", "Ga", "Ga", "Ga", "Ga", "Ga", "Ga", "Ga", "Ga", "Ga", "Ga", "Ga", "Ga", "Ga", "Ga", "Ga", "Ga", "Ga", "Ga", "Ga", "Ga", "Ga", "Ga", "As", "Ga", "Ga", "Ga", "Ga", "As", "As", "As", "As", "As", "As", "As", "As", "Ga", "As", "Ga", "Ga", "Ga", "Ga", "Ga", "Ga", "Ga", "Ga", "Ga", "As", "As", "As", "As", "As", "Ga", "As", "Ga", "As", "Ga", "As", "Ga", "As", "Ga", "As", "Ga", "As", "Ga", "As", "Ga", "As", "Ga", "As", "Ga", "As", "Ga", "As", "Ga", "As", "Ga", "As", "Ga", "As", "Ga", "As", "Ga", "As", "Ga", "As", "Ga", "As", "Ga", "As", "Ga", "As", "Ga", "As", "Ga", "As", "Ga", "As", "Ga", "As", "Ga", "As", "Ga", "As", "Ga", "As", "Ga", "As", "Ga", "As", "Ga", "As", "Ga", "As", "Ga", "As", "Ga", "As", "Ga", "As", "Ga", "As", "As", "As", "As", "As", "As", "Ga", "Ga", "Ga", "Ga", "Ga", "Ga", "Ga", "Ga", "Ga", "Ga", "As", "As", "As", "As", "As", "As", "As", "Ga", "Ga", "As", "Ga", "As", "Ga", "As", "Ga", "Ga", "Ga", "Ga", "Ga", "Ga", "Ga", "Ga", "Ga", "Ga", "Ga", "Ga", "Ga", "Ga", "Ga", "Ga", "Ga", "Ga", "Ga", "Ga", "Ga", "Ga", "Ga", "Ga", "Ga", "Ga", "Ga", "Ga", "Ga", "Ga", "Ga", "Ga", "Ga", "Ga", "Ga", "Ga", "Ga", "Ga", "Ga", "Ga", "Ga", "Ga", "Ga", "Ga", "Ga", "Ga", "Ga", "Ga", "Ga", "Ga", "Ga", "Ga", "Ga", "Ga", "Ga", "Ga", "Ga", "Ga", "Ga", "Ga", "Ga", "Ga", "Ga", "Ga", "Ga", "Ga", "Ga", "Ga", "Ga", "Ga", "Ga", "Ga"], "cartesian_positions_angstrom": [[-8.638, -1.737, -16.472], [-4.77, -0.816, -16.726], [-5.178, -10.173, -16.819], [-6.958, 2.974, -16.685], [-3.039, -4.621, -16.475], [-7.161, -6.267, -16.484], [-10.583, -3.587, -16.647], [-6.294, -2.688, -15.844], [-4.37, 2.875, -15.751], [-4.726, -6.503, -15.807], [-8.384, 1.032, -15.791], [-10.112, -6.196, -15.633], [-2.312, -1.115, -15.552], [-4.379, -8.753, -14.73], [-2.088, -3.416, -14.403], [-2.645, 1.469, -14.204], [-7.239, -0.723, -14.332], [-6.223, -4.438, -14.211], [-6.199, 1.706, -14.277], [-4.481, -0.321, -14.145], [-0.258, -0.064, -14.127], [-8.176, -5.827, -13.949], [-10.046, -4.056, -14.124], [-3.878, -5.142, -13.733], [-6.029, -8.466, -12.126], [-7.899, -1.466, -12.055], [-6.132, 2.83, -12.083], [-6.014, -3.081, -12.009], [-1.999, -2.781, -12.011], [-9.954, -2.775, -12.017], [-4.109, -1.515, -12.005], [-8.059, 4.359, -11.976], [-8.104, -7.14, -11.936], [-3.947, -6.993, -12.045], [-2.018, 1.458, -10.078], [-6.039, 1.445, -10.047], [-1.994, -4.268, -10.054], [-10.018, -4.21, -10.015], [-7.99, -0.004, -10.056], [-6.018, -4.332, -9.938], [-4.041, 0.025, -10.073], [-8.027, 5.743, -9.985], [-8.052, -5.677, -9.974], [-3.994, -5.698, -9.962], [-6.033, -8.512, -8.031], [-2.003, -2.838, -8.039], [-6.033, 2.833, -8.021], [-6.008, -2.822, -8.011], [-10.006, -2.828, -8.002], [-4.004, -1.4, -8.048], [-8.014, -1.408, -8.032], [-8.027, 4.266, -8.02], [-8.04, -7.104, -7.994], [-4.006, -7.118, -7.987], [-4.01, 0.0, -6.015], [-6.015, -4.253, -6.015], [-8.019, -5.671, -6.015], [-6.015, 1.418, -6.015], [-4.01, -11.341, -6.015], [-2.005, -4.253, -6.015], [-4.01, -5.671, -6.015], [-2.005, 1.418, -6.015], [-8.019, 0.0, -6.015], [-10.024, -4.253, -6.015], [-6.015, -8.506, -4.01], [-4.01, -1.418, -4.01], [-6.015, -2.835, -4.01], [-8.019, -7.088, -4.01], [-10.024, -2.835, -4.01], [-8.019, 4.253, -4.01], [-2.005, -2.835, -4.01], [-4.01, -7.088, -4.01], [-6.015, 2.835, -4.01], [-8.019, -1.418, -4.01], [-4.01, -5.671, -2.005], [-2.005, 1.418, -2.005], [-4.01, 0.0, -2.005], [-6.015, -4.253, -2.005], [-8.019, 0.0, -2.005], [-10.024, -4.253, -2.005], [0.0, 0.0, -2.005], [-2.005, -4.253, -2.005], [-8.019, -5.671, -2.005], [-6.015, 1.418, -2.005], [-2.005, -2.835, 0.0], [-4.01, -7.088, 0.0], [-6.015, -8.506, 0.0], [-4.01, -1.418, 0.0], [-6.015, 2.835, 0.0], [-8.019, -1.418, 0.0], [-10.024, -2.835, 0.0], [-8.019, 4.253, 0.0], [-6.015, -2.835, 0.0], [-8.019, -7.088, 0.0], [0.0, 0.0, 2.005], [-2.005, -4.253, 2.005], [-4.01, -5.671, 2.005], [-6.015, -9.924, 2.005], [-8.019, -5.671, 2.005], [-6.015, 1.418, 2.005], [-8.019, 0.0, 2.005], [-10.024, -4.253, 2.005], [-4.01, 0.0, 2.005], [-6.015, -4.253, 2.005], [-10.024, -2.835, 4.01], [-8.019, 4.253, 4.01], [-2.005, -2.835, 4.01], [-4.01, -7.088, 4.01], [-6.015, -2.835, 4.01], [-8.019, -7.088, 4.01], [-6.015, 2.835, 4.01], [-8.019, -1.418, 4.01], [-6.015, -8.506, 4.01], [-4.01, -1.418, 4.01], [-8.019, 0.0, 6.015], [-10.024, -4.253, 6.015], [0.0, 0.0, 6.015], [-2.005, -4.253, 6.015], [-4.01, 0.0, 6.015], [-6.015, -4.253, 6.015], [-8.019, -5.671, 6.015], [-6.015, 1.418, 6.015], [-4.01, -5.671, 6.015], [-2.005, 1.418, 6.015], [-8.031, -1.431, 7.99], [-8.019, -7.08, 8.026], [-8.025, 4.256, 8.022], [-4.012, -7.089, 8.031], [-4.021, -1.415, 8.023], [-6.012, 2.854, 7.998], [-2.018, -2.823, 8.002], [-10.031, -2.842, 8.024], [-6.02, -2.839, 8.019], [-6.019, -8.51, 8.041], [-8.042, 0.055, 9.926], [-8.009, 5.693, 10.016], [-8.044, -5.677, 10.049], [-4.021, -5.683, 10.05], [-4.028, 0.002, 10.032], [-6.027, 1.411, 9.966], [-2.027, -4.219, 10.004], [-6.027, -4.274, 10.016], [-10.032, -4.238, 10.042], [-2.011, 1.4, 10.054], [-8.057, -1.408, 11.859], [-8.051, -7.227, 11.981], [-10.042, -2.814, 12.06], [-6.045, -2.82, 11.98], [-7.978, 4.326, 12.042], [-6.087, 2.736, 12.013], [-4.061, -7.097, 12.076], [-1.968, -2.754, 11.978], [-4.023, -1.412, 12.054], [-6.013, -8.596, 12.122], [-4.199, -5.536, 13.996], [-2.115, -4.154, 13.939], [-8.094, -0.172, 13.944], [-9.663, -3.999, 14.174], [-8.328, -6.131, 14.127], [-6.481, -4.046, 14.084], [-6.175, 1.359, 14.089], [-7.318, 5.247, 14.27], [-4.179, -0.151, 14.158], [-2.38, 1.634, 14.381], [-4.051, -9.656, 15.547], [-8.227, -2.243, 15.515], [-6.258, -5.931, 15.785], [-6.265, 3.423, 15.554], [-2.095, -2.908, 16.099], [-7.765, -8.05, 16.049], [-1.867, -0.274, 16.243], [-1.889, -5.794, 15.888], [-4.442, -1.426, 16.27], [-7.555, 1.314, 16.416], [-4.089, -7.2, 16.155], [-9.647, -4.163, 16.801], [-6.1, -3.338, 16.55], [-6.144, -0.14, 17.828], [-8.035, -5.721, 17.854], [-3.896, -3.729, 17.911], [-8.092, 3.954, 17.579], [-6.254, -9.339, 17.655], [-10.192, -1.802, 17.936], [-3.588, -0.088, 18.428], [-5.394, -5.767, 18.339], [-9.362, 1.76, 18.465], [-5.503, 3.539, 18.148], [-11.74, -3.94, 18.298], [-7.644, -2.186, 18.312], [-3.356, -2.088, 19.887], [-5.47, -7.85, 19.725], [-9.442, -0.274, 19.859], [-5.488, 1.608, 19.668], [-11.348, -5.93, 19.756], [-7.325, -4.142, 19.824], [-8.859, 3.438, 20.385], [-11.022, -2.331, 20.518], [-6.895, -0.52, 20.356], [-2.94, 1.475, 20.478], [-8.917, -6.125, 20.498], [-4.87, -4.186, 20.525], [-5.211, -1.779, 21.7], [-7.221, -7.42, 21.796], [-3.215, -5.522, 21.79], [-7.253, 2.068, 21.67], [-1.13, 0.268, 21.712], [-9.167, -3.61, 21.64], [-2.619, -1.787, 22.425], [-4.736, -7.512, 22.506], [-8.688, 0.056, 22.424], [-4.779, 1.944, 22.301], [-10.723, -5.485, 22.544], [-6.66, -3.723, 22.623], [-2.528, -3.85, 23.737], [-4.48, -9.496, 23.974], [-8.43, -2.057, 23.668], [-4.555, -0.141, 23.603], [-6.618, 3.692, 23.755], [-6.461, -5.85, 23.919], [-8.1, 1.761, 24.369], [-9.897, -4.023, 24.532], [-6.004, -2.065, 24.6], [-1.978, -0.157, 24.378], [-8.153, -7.746, 24.475], [-3.825, -5.963, 24.485]]}}], "notes_on_the_results": {"notes": ["in cell 1 the thin contact has sheared, changed its structure or lost its order, as most atoms in its middle have left its crystal's sites, and the interface energy includes what that gained", "the calculated gap is 0.2 to 0.4 eV narrower than the measured one"]}, "run_times": ["structure search with the learned potential PET-MAD, 6 runs (175 to 240 atoms): 489 to 1,286 s each on 16 vCPUs (AMD EPYC, Intel Xeon).", "r²SCAN relaxation in our DFT code, 4 runs (179 to 240 atoms): 376 to 491 s each on 60 vCPUs (AMD EPYC).", "r²SCAN single point in our DFT code (179 atoms): 587 s on 60 vCPUs (AMD EPYC).", "r²SCAN single point in our DFT code, 3 runs (225 to 240 atoms): 179 to 260 s each on 60 vCPUs (AMD EPYC)."]}